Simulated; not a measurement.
{"formula": "Fr2B12H12", "space_group": "Fm-3", "property": "electric field gradients and quadrupole couplings", "method": {"name": "r²SCAN", "program": "dft", "known_error": "In our tests on 74 crystals, 83 quadrupole couplings of various elements lay typically 10% from the measured ones, and within 25% four times in five, though small ones can be far off."}, "notes": ["The gradients are for atoms at rest. Vzz is the tensor's principal value of largest size. A coupling is the size of eQVzz/h, for the isotope's tabulated quadrupole moment Q (Stone, IAEA, INDC(NDS)-0833, 2021).", "Our tests had no ²H.", "The values leave out spin–orbit coupling.", "The remaining notes are on the crystal's structure and ground state.", "Nearly all the compounds of Fr from which the hull is built are copies of like elements' compounds, so a missing competing phase is likelier than usual.", "The gap in r²SCAN is typically 20 to 30% too narrow, by our tests."], "values": {"sites": {"Fr": {"Vzz_1e21_V_per_m2": 0.0}, "B": {"Vzz_1e21_V_per_m2": -0.69, "asymmetry": 0.03, "Vzz_axis": "towards a neighbouring H", "isotope": "11B", "quadrupole_coupling_size_MHz": 0.68, "highest_NQR_line_MHz": 0.34}, "H": {"Vzz_1e21_V_per_m2": 1.98, "asymmetry": 0.04, "isotope": "2H", "quadrupole_coupling_size_MHz": 0.137, "highest_NQR_line_MHz": 0.104}}}, "structure": {"cell": {"a": 11.463}, "sites": [["Fr", "8c", 0.25, 0.25, 0.25], ["B", "48h", 0, 0.0774, 0.1254], ["H", "48h", 0, 0.1317, 0.2147]], "relaxed_in": "r²SCAN", "starting_structure": "a guess, made by putting other elements into another crystal's structure, with its cell estimated from like compounds, by learned potentials and a fit to DFT's volumes"}, "ground_state": {"method": "r²SCAN", "program": "dft", "energy_above_hull_meV_per_atom": 0, "magnetic_order": "none"}, "notes_on_the_results": {"notes": ["Among the atoms of B, Vzz lies along 6 different directions.", "By Löwdin's projections, B's p orbital along the axis of Vzz holds 0.95 electrons, and the two across it 0.75 each on average. These counts move charge from anions to cations, so they compare only between sites with like neighbours, and to about 0.03 electron. In our tests such counts followed large changes of a gradient, but not always those of about 10%."]}, "run_times": {"this_property": ["r²SCAN single point with electric field gradients (26 atoms, 5×5×5 k-mesh): 5 s on 4 vCPUs (AMD EPYC).", "r²SCAN single point (26 atoms, 5×5×5 k-mesh): 6 s on 4 vCPUs (AMD EPYC).", "Together these used 44 vCPU-seconds."]}}